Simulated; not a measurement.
{"property": "capture of carriers at a defect's level", "host": "monoclinic ZrO₂", "formula": "ZrO2", "space_group": "P2_1/c", "defect": "Te on a site of O", "symbol": "Te_O", "level": "(+1/0)", "lies_on": "site 2 of O's 2 kinds (3 Zr at a mean 2.09 Å in the crystal)", "series": ["Capture at the levels of Te_O in monoclinic ZrO₂", "Capture at the (+1/0) level of Te_O in monoclinic ZrO₂, alone and with a neighbouring defect", "Capture at the (+1/0) level of defects on a site of O in monoclinic ZrO₂", "Capture at the (+1/0) level of Te on an anion's site, in several hosts"], "method": "Every value is calculated by DFT, and not measured, in our plane-wave PAW DFT code. Each is under its method's name: the screened hybrid HSE06; DD-r²SCAN, which is r²SCAN with a share of 1/ε∞ = 0.206 of unscreened exact exchange; the middle-range hybrid HISS; or plain r²SCAN, whose gap is too narrow. The cell has 144 sites, on r²SCAN's lattice, with one mean-value k-point and smooth cutoffs centred on 510 eV (HSE06 and HISS) and 540 eV (DD-r²SCAN and r²SCAN). Each charge's start came from a search of many sites, shapes and spins in r²SCAN and HSE06. HSE06 relaxed those starts. To find two states that a downhill path joins, one charge's structure is then given the other charge and relaxed. Each method relaxed both states at those spins, and followed each along the line through the minima, with closed shells kept unpolarised. Lower electronic states were searched for at both minima's structures, and not at the other points. The points take a looser SCF tolerance than the default, which moved a test's energy by under 0.2 meV. Where the carrier leaves its orbital on the defect, the difference of the two curves is extended as a straight line. Levels have Kumagai and Oba's correction (Phys. Rev. B 89, 195205), and count from that method's own band edges. The ions beyond the cell are added, as a second vibration that a point charge displaces, to the relaxation energies, Huang–Rhys factors, light, barriers and cross-sections. Cross-sections follow Alkauskas, Yan and Van de Walle (Phys. Rev. B 90, 075202), on each method's anharmonic curves. All take HSE06's electron–phonon coupling with the bands within 26 meV of the edge, uncorrected for the cell's charge, and a point charge's Sommerfeld factor at HSE06's harmonic mean mass. That analysis is by our own code. There is no spin–orbit coupling, dispersion term, vibrational entropy or narrowing of the gap by vibrations.", "lab_check": {"result": "This kind missed most of the marks that were set before it was compared with measurements. Only its levels passed. The figures are HSE06's, mostly for Si, Ge and GaN, and no gate oxide or silicon nitride was checked.", "levels": "Passed in HSE06 and DD-r²SCAN, and missed in the other two. 55 of 57 were found, and missed by 0.13 eV on average (10% of the gap), and by up to 0.67. DD-r²SCAN's missed by 0.13, HISS's by 0.18 and r²SCAN's by 0.28. Differences within a host missed by 0.14 eV, which is 90% of their mean size, though those over 0.2 eV had the right sign in 93% of pairs. The only three in oxides (Ga₂O₃ and ZnO) were all about 0.4 eV too shallow (34 to 71% of their depth). HSE06's gaps of GaN and AlN are 8% too narrow, and the other hybrids' 5 to 16% too wide. Oxides' gaps may be further off.", "relaxation_energies": "Missed. 20 were too large by 0.17 eV on average (53% of the measured mean), as an offset and not a factor, and the other hybrids' were larger still. In GaN about 0.07 eV of that comes from how the measured ones are defined. Changes within a host were good to 28%, and those over 0.1 eV had the right sign in 96% of pairs. Ten phonon energies were 37% too low, largely as they leave out the ions beyond the cell.", "light": "Missed. All 16 energies were too low, by 0.45 eV on average (17%; DD-r²SCAN's missed by 12% and HISS's by 11%) and by up to 1.3 in ZnO, though changes over 0.2 eV within a host all had the right sign. Ten widths in GaN were within 11% on average, but their order was unreliable.", "cross_sections": "Missed badly. 30 of 44 got a value. The 16 that release under three times their relaxation energy were off by a median factor of 10, and by up to 10⁵. The other 14 were off by a median factor of about 6,000, and by up to 10¹⁰ or more, nearly all too low, as were all 7 at attractive centres.", "barriers": "Missed. The cross-sections' own had a value for only 11, which missed by 0.02 eV on average, or as much as their size. Of the 16 classical barriers on the curves, 8 were under 0.1 eV, and the rest were 0.12 to 2.3 eV. So a high barrier or a small cross-section here doesn't show that the real capture is slow."}, "known_error": "A random sample, of 69 levels of 25 defects, was repeated in HSE06 in a cell about twice as large, at one k-point. In gaps over 2 eV the levels moved by 0.3% of the gap on average, the relaxation energies by 1.5% of their mean and the barriers by 5% of theirs. In narrower gaps those were 1.3%, 7% and 27%, the last mostly in a few cases. Cross-sections typically moved under twofold, but at worst by over 10⁵ (in Ge). By the later, fuller set of those repeats, about one in nine distances between the minima, and one in seven Huang–Rhys factors, moved by 10% or more. Searching 26 crossings in all coordinates changed their barriers by about 20% of their mean, and lowered 5 by over 0.1 eV. In a small cell, VASP's HSE06 repeated 172 sums of the two relaxation energies to 0.3% of their mean in the wider gaps, and to 0.5% in the narrower. In one more it ended in another electronic state, and was 55% higher. A barrier that rests on an extended curve is rough. Searching 47 defects again, with three times the random moves, found a state that was over 0.1 eV lower at 5 of their 154 stable charges (3%), all in oxides.", "definitions": "Q is the mass-weighted distance along the straight line from the higher charge's minimum (x = 0) to the lower's (x = 1). A charge's relaxation energy is its energy at the other's structure above its own minimum. Its phonon energy is from the cell's curvature along Q about that minimum, and its Huang–Rhys factor counts the phonons in its relaxation. A barrier on the curves is the least classical energy at which the two states meet, with the carrier at its band's edge. Tunnelling or a crossing off the line can make a real activation energy far lower, and a repulsive centre's field adds to it. Marcus's is (released − λ)²/4λ, for the mean relaxation energy λ, where the two are within twofold. A capture is inverted if it releases more than the final charge's relaxation energy. Light's energies are vertical ones, between the level and that band's edge. They're given where they lie in the gap and both charges keep the carrier on the defect, and don't show that it glows. A width is at half height, for a Gaussian. It takes one vibration along the line for all those in the cell, and so is narrower than they would give wherever soft and stiff ones both take part. A cross-section is for direct capture by many phonons alone, into one final structure, and is the coefficient over √(3kT/m), with the density-of-states mass. It leaves out capture through excited or hydrogen-like states, other vibrations, Auger capture and light, so a real one can be far larger. The carrier is taken to be in its band, though many oxides trap holes by themselves. A host's atom between the sites, with an empty site beside it, has sometimes just swung aside by about 1 Å, with its bonds whole. A small v is a vacancy.", "notes_with_values_in_HSE06_unless_they_name_another_method": ["In this host HSE06 traps a hole with no defect, about 0.18 eV from its band's edge. So a defect binds one only by as much as its level is deeper than that.", "Some of these results are doubtful; see the notes after them."], "band_gap_eV": {"HSE06": 5.29, "DD-r²SCAN": 6.01, "HISS": 6.14, "r²SCAN": 4.15}, "level_above_valence_band_eV": {"HSE06": 2.65, "DD-r²SCAN": 3.0, "HISS": 3.16, "r²SCAN": 1.98}, "distance_between_the_minima_u½Å": {"HSE06": 3.49, "DD-r²SCAN": 3.55, "HISS": 3.58, "r²SCAN": 3.22}, "longest_move_of_an_atom_Å": {"HSE06": 0.22, "DD-r²SCAN": 0.22, "HISS": 0.23, "r²SCAN": 0.19}, "part_of_each_relaxation_energy_from_ions_beyond_the_cell_eV": 0.27, "states": [{"charge": 1, "net_spin_μB": 1, "structure_in_HSE06": "One Te lies between the sites, with 8 O at 2.41 to 3.02 Å and 4 Zr at 2.60 to 2.96 Å. A 3-fold site of O is empty, 1.13 Å from the Te. Only an atom's twelve nearest neighbours are counted, and others may be as near as the last.", "relaxation_energy_eV": {"HSE06": 0.96, "DD-r²SCAN": 0.97, "HISS": 1.03, "r²SCAN": 0.88}, "phonon_energy_meV": {"HSE06": 23, "DD-r²SCAN": 23, "HISS": 23, "r²SCAN": 23}, "Huang_Rhys_factor": {"HSE06": 34.0, "DD-r²SCAN": 34.0, "HISS": 36.0, "r²SCAN": 30.0}}, {"charge": 0, "net_spin_μB": 0, "structure_in_HSE06": "One Te lies 0.94 Å from a 3-fold site of O, with 4 Zr at 2.60 to 2.91 Å and 8 O at 2.70 to 3.05 Å. Only an atom's twelve nearest neighbours are counted, and others may be as near as the last.", "relaxation_energy_eV": {"HSE06": 1.11, "DD-r²SCAN": 1.16, "HISS": 1.2, "r²SCAN": 1.01}, "phonon_energy_meV": {"HSE06": 24, "DD-r²SCAN": 24, "HISS": 25, "r²SCAN": 25}, "Huang_Rhys_factor": {"HSE06": 38.0, "DD-r²SCAN": 40.0, "HISS": 41.0, "r²SCAN": 33.0}}], "electron_capture": {"reaction": "Te_O(+1) + e⁻ → Te_O(0)", "centre": "attractive", "energy_released_eV": {"HSE06": 2.64, "DD-r²SCAN": 3.01, "HISS": 2.98, "r²SCAN": 2.18}, "barrier_rests_on_an_extended_curve_in": "r²SCAN", "Marcus's_barrier_eV": {"HSE06": 0.62, "DD-r²SCAN": 0.88, "HISS": 0.78, "r²SCAN": 0.4}, "emitted_light_eV": {"HSE06": 1.53, "DD-r²SCAN": 1.85, "HISS": 1.77, "r²SCAN": 1.17}, "its_width_at_0_K_eV": {"HSE06": 0.5, "DD-r²SCAN": 0.51, "HISS": 0.52, "r²SCAN": 0.48}, "absorbed_light_that_frees_the_carrier_eV": {"HSE06": 3.59, "DD-r²SCAN": 3.98, "HISS": 4.0, "r²SCAN": 3.05}, "doubts_on_the_cross_section": "An attractive centre often captures much faster through its hydrogen-like states.", "direct_multiphonon_cross_section_at_300_K_cm²": {"HSE06": 1.4e-19, "DD-r²SCAN": 1.5e-21, "HISS": 9.7e-21, "r²SCAN": 9.2e-18}, "its_range_among_the_hybrids_in_decades": 2.0, "in_HSE06": {"coupling_eV_per_u½Å": 0.0075, "coupling_taken_at": "Te_O(0)", "Sommerfeld_factor_at_300_K": 9.7, "coefficient_at_300_K_cm³_per_s": 9.2e-13, "cross_section_cm²": {"150 K": 1.4e-20, "450 K": 1.1e-18}, "its_activation_energy_near_300_K_eV": 0.12}}, "hole_capture": {"reaction": "Te_O(0) + h⁺ → Te_O(+1)", "centre": "neutral", "energy_released_eV": {"HSE06": 2.65, "DD-r²SCAN": 3.0, "HISS": 3.16, "r²SCAN": 1.98}, "barrier_rests_on_an_extended_curve_in": "HSE06, DD-r²SCAN, HISS and r²SCAN", "Marcus's_barrier_eV": {"HSE06": 0.64, "DD-r²SCAN": 0.88, "HISS": 0.94, "r²SCAN": 0.28}, "emitted_light_eV": {"HSE06": 1.7, "DD-r²SCAN": 2.03, "HISS": 2.13, "r²SCAN": 1.1}, "its_width_at_0_K_eV": {"HSE06": 0.45, "DD-r²SCAN": 0.44, "HISS": 0.45, "r²SCAN": 0.44}, "absorbed_light_that_frees_the_carrier_eV": {"HSE06": 3.76, "DD-r²SCAN": 4.16, "HISS": 4.36, "r²SCAN": 2.99}, "doubts_on_the_cross_section": "With the coupling at Te_O(0) instead, HSE06 gives 1e-24 cm².", "direct_multiphonon_cross_section_at_300_K_cm²": {"HSE06": 2.2e-23, "DD-r²SCAN": "under 1e-24", "HISS": "under 1e-24", "r²SCAN": 3.4e-19}, "in_HSE06": {"coupling_eV_per_u½Å": 0.0089, "coupling_taken_at": "Te_O(+1)", "Sommerfeld_factor_at_300_K": 1.0, "coefficient_at_300_K_cm³_per_s": 1.4e-16, "cross_section_cm²": {"150 K": 3e-24, "450 K": 2.1e-22}, "its_activation_energy_near_300_K_eV": 0.12}}, "agreement_between_methods": {"the_level_lies": {"in the gap's upper half": "HSE06 and HISS", "in the gap's lower half": "DD-r²SCAN and r²SCAN"}, "the_lower_barrier_on_the_curves_is": {"the electron's": "HSE06, DD-r²SCAN, HISS and r²SCAN"}, "the_electron's_capture_is": {"inverted": "HSE06, DD-r²SCAN, HISS and r²SCAN"}, "the_hole's_capture_is": {"inverted": "HSE06, DD-r²SCAN, HISS and r²SCAN"}, "range_of_λ_among_the_hybrids_as_percent_of_its_mean": 8}, "atoms_in_HSE06": {"orbital_that_takes_the_carrier": "By Löwdin's projections at x = 0.5 and one k-point, which can make like atoms differ, it has 47% on Te1 (mostly p), 10% on Zr2 (mostly d), 10% on O1 (mostly p) and 7% on O4 (mostly p), and 2% on the half of the atoms that is furthest from the defect.", "bonds_and_near_distances_that_change_most_Å_from_+1_to_0": ["Zr5–Te1 3.644 → 3.855", "Zr1–Te1 2.963 → 2.814", "Zr3–O1 2.373 → 2.258", "O2–Zr2 2.297 → 2.406", "Zr2–Te1 2.711 → 2.612", "Zr4–Te1 3.324 → 3.229"], "columns": "atom | place at x = 0, in Å from the defect's middle | move to x = 1, in Å | moments at x = 0 and 1, in μB | Bader charges likewise", "nearest_atoms": ["Te1 | -0.10 -0.30 0.47 | -0.05 0.14 -0.16 | 0.43 0.00 | -0.34 -0.80", "Zr1 | -0.65 -0.40 -2.45 | 0.00 -0.02 -0.01 | 0.03 0.00 | 2.65 2.61", "O1 | 0.81 -2.54 0.41 | 0.14 -0.10 0.02 | 0.14 0.00 | -1.30 -1.34", "Zr2 | -1.31 2.12 0.33 | -0.01 0.06 0.03 | 0.13 0.00 | 2.57 2.53", "O2 | -2.13 0.85 -1.40 | -0.08 -0.01 -0.03 | 0.00 0.00 | -1.40 -1.40", "Zr3 | 2.35 -0.85 -0.24 | -0.07 -0.07 0.04 | 0.01 0.00 | 2.54 2.54", "O3 | 1.19 -1.39 -2.06 | -0.01 -0.04 -0.03 | 0.02 0.00 | -1.35 -1.35", "O4 | -0.52 1.45 2.39 | -0.06 0.07 0.15 | 0.09 0.00 | -1.32 -1.34", "O5 | 0.54 1.14 -3.03 | 0.01 -0.02 -0.02 | 0.00 0.00 | -1.34 -1.34", "O6 | 0.59 2.85 0.50 | -0.04 0.10 0.09 | 0.02 0.00 | -1.35 -1.35", "O7 | -1.77 -1.97 -1.19 | -0.05 -0.06 -0.04 | 0.04 0.00 | -1.40 -1.40", "Zr4 | -3.33 -0.78 -0.16 | 0.04 0.02 -0.02 | 0.00 0.00 | 2.73 2.72", "Zr5 | 1.40 -2.98 2.43 | 0.01 0.00 -0.01 | 0.01 0.00 | 2.73 2.71"]}, "curves_in_HSE06": {"columns": "x | Q in u½Å | the cell's energy in eV above its own minimum, of Te_O(+1) | of Te_O(0). Brackets mark a point that the curve leaves out, as one charge's electrons are changing their state there or before it, and a dash one that wasn't obtained.", "points": ["-1.83 | -6.38 | 2.398 | –", "-1.33 | -4.64 | 1.390 | (4.043)", "-0.88 | -3.07 | 0.607 | 2.859", "-0.44 | -1.53 | 0.148 | 1.721", "0.00 | 0.00 | 0.000 | 0.838", "0.25 | 0.87 | 0.045 | 0.471", "0.50 | 1.74 | 0.179 | 0.209", "0.75 | 2.61 | 0.395 | 0.052", "1.00 | 3.49 | 0.688 | 0.000", "1.41 | 4.91 | 1.315 | 0.139", "1.85 | 6.45 | (2.176) | 0.598", "2.30 | 8.02 | (3.271) | 1.398", "2.78 | 9.69 | – | 2.598"]}, "host_crystal": {"primitive_cell_Å": ["5.1534 0.0000 -0.0098", "0.0000 5.2249 0.0000", "-0.8617 0.0000 5.2606"], "supercell_matrix": [[-1, -2, -1], [1, -2, 1], [-2, 1, 1]], "nearest_image_Å": 12.5, "means_over_directions_in_r²SCAN": {"optical_permittivity": 4.86, "static_permittivity": 20.1, "mean_longitudinal_optical_phonon_meV": 87}, "masses_of_one_band_and_valley_in_HSE06": {"electron": {"density_of_states": 3.1, "harmonic_mean": 1.4}, "hole": {"density_of_states": 3.3, "harmonic_mean": 2.6}}}, "notes_on_the_results": {"notes_with_values_in_HSE06_unless_they_name_another_method": ["In Te_O(+1), Te has left its site.", "Te_O(+1) is never the lowest charge (a negative U), by at least 0.34 eV: +2 and 0 are equal at 2.99 eV from the valence band's edge."]}, "run_times": ["HSE06 relaxation and search for lower electronic states in our DFT code, 3 runs (144 atoms): 28 to 36 s each on one H200.", "HSE06 in our DFT code: both charges' relaxations, the points of both curves, and the searches for lower electronic states (144 atoms): 186 s on one H200.", "HSE06 relaxation of the perfect supercell, and band edges in the primitive cell, in our DFT code (144 atoms): 16 s on one H200.", "HSE06 electron–phonon couplings with the band edges in our DFT code (144 atoms): 123 s on one H200.", "DD-r²SCAN in our DFT code: both charges' relaxations, the points of both curves, and the searches for lower electronic states (144 atoms): 247 s on one H200.", "DD-r²SCAN relaxation of the perfect supercell, and band edges in the primitive cell, in our DFT code (144 atoms): 24 s on one H200.", "HISS in our DFT code: both charges' relaxations, the points of both curves, and the searches for lower electronic states (144 atoms): 267 s on one H200.", "HISS relaxation of the perfect supercell, and band edges in the primitive cell, in our DFT code (144 atoms): 33 s on one H200.", "r²SCAN in our DFT code: both charges' relaxations, the points of both curves, and the searches for lower electronic states (144 atoms): 537 s on 32 vCPUs (AMD EPYC).", "r²SCAN relaxation of the perfect supercell, and band edges in the primitive cell, in our DFT code (144 atoms): 12 s on 32 vCPUs (AMD EPYC)."]}